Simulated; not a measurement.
{"property": "capture of carriers at a defect's level", "host": "zinc-blende GaAs", "formula": "GaAs", "space_group": "F-43m", "defect": "Mg on a site of Ga next to a vacancy of Ga", "symbol": "Mg_Ga–v_Ga", "level": "(-2/-3)", "series": ["Capture at the levels of Mg_Ga–v_Ga in zinc-blende GaAs", "Capture at the (-2/-3) level of Mg_Ga in zinc-blende GaAs, alone and with a neighbouring defect", "Capture at the (-2/-3) level of v_Ga in zinc-blende GaAs, alone and with a neighbouring defect"], "method": "Every value is calculated by DFT, and not measured, in our plane-wave PAW DFT code. Each is under its method's name: the screened hybrid HSE06; DD-r²SCAN, which is r²SCAN with a share of 1/ε∞ = 0.086 of unscreened exact exchange; the middle-range hybrid HISS; or plain r²SCAN, whose gap is too narrow. The cell has 216 sites, on r²SCAN's lattice, with one mean-value k-point and smooth cutoffs centred on 300 eV (HSE06 and HISS) and 360 eV (DD-r²SCAN and r²SCAN). The defect's runs and the band edges take large frozen cores for As. Each charge's start came from a search of many sites, shapes and spins in r²SCAN and HSE06, on an earlier build. HSE06 relaxed those starts. To find two states that a downhill path joins, one charge's structure is then given the other charge and relaxed. Each method relaxed both states at those spins, and followed each along the line through the minima, with closed shells kept unpolarised. Lower electronic states were searched for at both minima's structures, and not at the other points. The points take a looser SCF tolerance than the default, which moved a test's energy by under 0.2 meV. Where the carrier leaves its orbital on the defect, the difference of the two curves is extended as a straight line. Levels have Kumagai and Oba's correction (Phys. Rev. B 89, 195205), and count from that method's own band edges. The ions beyond the cell are added, as a second vibration that a point charge displaces, to the relaxation energies, Huang–Rhys factors, light, barriers and cross-sections. Cross-sections follow Alkauskas, Yan and Van de Walle (Phys. Rev. B 90, 075202), on each method's anharmonic curves. All take HSE06's electron–phonon coupling with the bands within 26 meV of the edge, uncorrected for the cell's charge, and a point charge's Sommerfeld factor at HSE06's harmonic mean mass. That analysis is by our own code. There is no spin–orbit coupling, dispersion term, vibrational entropy or narrowing of the gap by vibrations.", "lab_check": {"result": "This kind missed most of the marks that were set before it was compared with measurements. Only its levels passed. The figures are HSE06's, mostly for Si, Ge and GaN, and no gate oxide or silicon nitride was checked.", "levels": "Passed in HSE06 and DD-r²SCAN, and missed in the other two. 55 of 57 were found, and missed by 0.13 eV on average (10% of the gap), and by up to 0.67. DD-r²SCAN's missed by 0.13, HISS's by 0.18 and r²SCAN's by 0.28. Differences within a host missed by 0.14 eV, which is 90% of their mean size, though those over 0.2 eV had the right sign in 93% of pairs. The only three in oxides (Ga₂O₃ and ZnO) were all about 0.4 eV too shallow (34 to 71% of their depth). HSE06's gaps of GaN and AlN are 8% too narrow, and the other hybrids' 5 to 16% too wide. Oxides' gaps may be further off.", "relaxation_energies": "Missed. 20 were too large by 0.17 eV on average (53% of the measured mean), as an offset and not a factor, and the other hybrids' were larger still. In GaN about 0.07 eV of that comes from how the measured ones are defined. Changes within a host were good to 28%, and those over 0.1 eV had the right sign in 96% of pairs. Ten phonon energies were 37% too low, largely as they leave out the ions beyond the cell.", "light": "Missed. All 16 energies were too low, by 0.45 eV on average (17%; DD-r²SCAN's missed by 12% and HISS's by 11%) and by up to 1.3 in ZnO, though changes over 0.2 eV within a host all had the right sign. Ten widths in GaN were within 11% on average, but their order was unreliable.", "cross_sections": "Missed badly. 30 of 44 got a value. The 16 that release under three times their relaxation energy were off by a median factor of 10, and by up to 10⁵. The other 14 were off by a median factor of about 6,000, and by up to 10¹⁰ or more, nearly all too low, as were all 7 at attractive centres.", "barriers": "Missed. The cross-sections' own had a value for only 11, which missed by 0.02 eV on average, or as much as their size. Of the 16 classical barriers on the curves, 8 were under 0.1 eV, and the rest were 0.12 to 2.3 eV. So a high barrier or a small cross-section here doesn't show that the real capture is slow."}, "known_error": "A random sample, of 69 levels of 25 defects, was repeated in HSE06 in a cell about twice as large, at one k-point. In gaps over 2 eV the levels moved by 0.3% of the gap on average, the relaxation energies by 1.5% of their mean and the barriers by 5% of theirs. In narrower gaps those were 1.3%, 7% and 27%, the last mostly in a few cases. Cross-sections typically moved under twofold, but at worst by over 10⁵ (in Ge). By the later, fuller set of those repeats, about one in nine distances between the minima, and one in seven Huang–Rhys factors, moved by 10% or more. Searching 26 crossings in all coordinates changed their barriers by about 20% of their mean, and lowered 5 by over 0.1 eV. In a small cell, VASP's HSE06 repeated 172 sums of the two relaxation energies to 0.3% of their mean in the wider gaps, and to 0.5% in the narrower. In one more it ended in another electronic state, and was 55% higher. A barrier that rests on an extended curve is rough. Searching 61 defects again, with three times the random moves, found a lower state at 7 of their 183 stable charges (4%).", "definitions": "Q is the mass-weighted distance along the straight line from the higher charge's minimum (x = 0) to the lower's (x = 1). A charge's relaxation energy is its energy at the other's structure above its own minimum. Its phonon energy is from the cell's curvature along Q about that minimum, and its Huang–Rhys factor counts the phonons in its relaxation. A barrier on the curves is the least classical energy at which the two states meet, with the carrier at its band's edge. Tunnelling or a crossing off the line can make a real activation energy far lower, and a repulsive centre's field adds to it. Marcus's is (released − λ)²/4λ, for the mean relaxation energy λ, where the two are within twofold. A capture is inverted if it releases more than the final charge's relaxation energy. Light's energies are vertical ones, between the level and that band's edge. They're given where they lie in the gap and both charges keep the carrier on the defect, and don't show that it glows. A width is at half height, for a Gaussian. It takes one vibration along the line for all those in the cell, and so is narrower than they would give wherever soft and stiff ones both take part. A cross-section is for direct capture by many phonons alone, into one final structure, and is the coefficient over √(3kT/m), with the density-of-states mass. It leaves out capture through excited or hydrogen-like states, other vibrations, Auger capture and light, so a real one can be far larger. The carrier is taken to be in its band, though many oxides trap holes by themselves. A host's atom between the sites, with an empty site beside it, has sometimes just swung aside by about 1 Å, with its bonds whole. A small v is a vacancy.", "notes_with_values_in_HSE06_unless_they_name_another_method": ["Some of these results are doubtful; see the notes after them."], "band_gap_eV": {"HSE06": 1.35, "DD-r²SCAN": 1.35, "HISS": 1.72, "r²SCAN": 0.96}, "level_above_valence_band_eV": {"HSE06": 0.87, "DD-r²SCAN": 0.76, "HISS": 0.93, "r²SCAN": 0.6}, "distance_between_the_minima_u½Å": {"HSE06": 4.95, "DD-r²SCAN": 5.12, "HISS": 8.17, "r²SCAN": 4.18}, "longest_move_of_an_atom_Å": {"HSE06": 0.32, "DD-r²SCAN": 0.36, "HISS": 0.67, "r²SCAN": 0.27}, "part_of_each_relaxation_energy_from_ions_beyond_the_cell_eV": 0.01, "states": [{"charge": -2, "net_spin_μB": 0, "structure_in_HSE06": "One Mg lies 0.39 Å from a 4-fold site of Ga, with 4 As at 2.55 to 2.78 Å. A 4-fold site of Ga is empty, 3.61 Å from the Mg. Of the host's other atoms, these have drawn together: As–As from 4.01 to 2.70 Å.", "relaxation_energy_eV": {"HSE06": 0.27, "DD-r²SCAN": 0.19, "HISS": 0.49, "r²SCAN": 0.11}, "phonon_energy_meV": {"HSE06": 12, "DD-r²SCAN": 10, "HISS": 14, "r²SCAN": 7}, "Huang_Rhys_factor": {"HSE06": 21.0, "DD-r²SCAN": 18.0, "HISS": 34.0, "r²SCAN": 14.0}}, {"charge": -3, "net_spin_μB": 1, "structure_in_HSE06": "One Mg lies on a 4-fold site of Ga, with 4 As at 2.55 to 2.61 Å. A 4-fold site of Ga is empty, 3.75 Å from the Mg.", "relaxation_energy_eV": {"HSE06": 0.41, "DD-r²SCAN": 0.38, "HISS": 0.57, "r²SCAN": 0.26}, "phonon_energy_meV": {"HSE06": 11, "DD-r²SCAN": 10, "HISS": 9, "r²SCAN": 10}, "Huang_Rhys_factor": {"HSE06": 36.0, "DD-r²SCAN": 38.0, "HISS": 62.0, "r²SCAN": 24.0}}], "electron_capture": {"reaction": "Mg_Ga–v_Ga(-2) + e⁻ → Mg_Ga–v_Ga(-3)", "centre": "repulsive", "energy_released_eV": {"HSE06": 0.48, "DD-r²SCAN": 0.58, "HISS": 0.79, "r²SCAN": 0.36}, "barrier_on_the_curves_eV": {"HSE06": 0.0, "DD-r²SCAN": 0.02, "HISS": 0.04, "r²SCAN": 0.0}, "Marcus's_barrier_eV": {"HSE06": 0.01, "DD-r²SCAN": 0.08, "HISS": 0.03}, "emitted_light_eV": {"HSE06": 0.07, "DD-r²SCAN": 0.2, "HISS": 0.21, "r²SCAN": 0.1}, "absorbed_light_that_frees_the_carrier_eV": {"HSE06": 0.75, "DD-r²SCAN": 0.78, "HISS": 1.28, "r²SCAN": 0.47}, "doubts_on_the_cross_section": "The coupling along the line is very weak, as it is where symmetry forbids it, so other vibrations, or a band just past the edge, may carry the capture. The coupling is that of one of several orbitals of nearly the same energy, so the carrier's own may differ.", "direct_multiphonon_cross_section_at_300_K_cm²": {"HSE06": 6.1e-18, "DD-r²SCAN": 3.5e-18, "r²SCAN": 4.2e-18}, "its_range_among_the_hybrids_in_decades": 0.2, "in_HSE06": {"coupling_eV_per_u½Å": 0.0012, "coupling_taken_at": "Mg_Ga–v_Ga(-3)", "Sommerfeld_factor_at_300_K": 0.064, "coefficient_at_300_K_cm³_per_s": 2.9e-10, "cross_section_cm²": {"150 K": 3.6e-18, "450 K": 6.9e-18}, "its_activation_energy_near_300_K_eV": 0.01}}, "hole_capture": {"reaction": "Mg_Ga–v_Ga(-3) + h⁺ → Mg_Ga–v_Ga(-2)", "centre": "attractive", "energy_released_eV": {"HSE06": 0.87, "DD-r²SCAN": 0.76, "HISS": 0.93, "r²SCAN": 0.6}, "barrier_rests_on_an_extended_curve_in": "r²SCAN", "barrier_on_the_curves_eV": {"HSE06": "not found, as the level stops moving", "DD-r²SCAN": "not found, as the level stops moving", "HISS": "not found, as the level stops moving", "r²SCAN": "0.7 to 1.1, by where the extension begins"}, "Marcus's_barrier_eV": {"HSE06": 0.21, "DD-r²SCAN": 0.2, "HISS": 0.07}, "emitted_light_eV": {"HSE06": 0.6, "DD-r²SCAN": 0.57, "HISS": 0.44, "r²SCAN": 0.49}, "its_width_at_0_K_eV": {"HSE06": 0.1, "DD-r²SCAN": 0.08, "HISS": 0.09, "r²SCAN": 0.07}, "absorbed_light_that_frees_the_carrier_eV": {"HSE06": 1.28, "DD-r²SCAN": 1.14, "HISS": 1.5, "r²SCAN": 0.86}, "no_cross_section": "The curves give none."}, "agreement_between_methods": {"the_level_lies": {"in the gap's upper half": "HSE06, DD-r²SCAN, HISS and r²SCAN"}, "the_electron's_capture_is": {"inverted": "HSE06, DD-r²SCAN, HISS and r²SCAN"}, "the_hole's_capture_is": {"inverted": "HSE06, DD-r²SCAN, HISS and r²SCAN"}, "range_of_λ_among_the_hybrids_as_percent_of_its_mean": 64}, "atoms_in_HSE06": {"orbital_that_takes_the_carrier": "By Löwdin's projections at x = 0.5 and one k-point, which can make like atoms differ, it has 27% on As1 (mostly p), 23% on As2 (mostly p) and 7% on Ga1 (mostly p), and 12% on the half of the atoms that is furthest from the defect.", "bonds_and_near_distances_that_change_most_Å_from_-2_to_-3": ["As2–As1 2.699 → 3.215", "As2–Ga1 2.710 → 2.494", "As1–Mg1 2.778 → 2.607", "As4–As1 3.473 → 3.553", "As3–As1 3.448 → 3.524", "As1–Ga2 2.494 → 2.427", "Ga3–As1 2.489 → 2.422", "As3–As4 3.623 → 3.565", "As7–Mg1 2.655 → 2.607"], "shortest_distances_between_a_vacancy's_neighbours_Å": ["As–As 2.70 → 3.21 (4.01 in the perfect crystal)", "As–As 3.45 → 3.52 (4.01 in the perfect crystal)", "As–As 3.47 → 3.55 (4.01 in the perfect crystal)", "As–As 3.62 → 3.57 (4.01 in the perfect crystal)", "As–As 3.62 → 3.59 (4.01 in the perfect crystal)", "As–As 3.65 → 3.62 (4.01 in the perfect crystal)"], "columns": "atom | place at x = 0, in Å from the defect's middle | move to x = 1, in Å | moments at x = 0 and 1, in μB | Bader charges likewise", "nearest_atoms": ["Mg1 | 0.01 1.28 1.28 | 0.02 0.10 0.10 | 0.00 0.05 | 1.56 1.56", "As1 | 1.39 -0.42 -0.43 | -0.01 0.22 0.22 | 0.00 0.35 | -0.66 -0.81", "As2 | 1.47 -2.33 -2.34 | -0.13 -0.14 -0.14 | 0.00 0.20 | -0.50 -0.59", "As3 | -1.29 0.01 -2.55 | 0.02 -0.02 0.03 | 0.00 0.01 | -0.68 -0.65", "As4 | -1.31 -2.56 0.01 | 0.02 0.03 -0.01 | 0.00 0.01 | -0.68 -0.65", "As5 | -1.46 0.05 2.96 | -0.01 0.02 0.01 | 0.00 0.01 | -1.08 -1.07", "As6 | -1.45 2.96 0.05 | -0.01 0.01 0.02 | 0.00 0.01 | -1.08 -1.07", "As7 | 1.39 2.88 2.88 | 0.03 0.06 0.06 | 0.00 0.02 | -1.01 -1.03", "Ga1 | -0.07 -3.91 -3.92 | 0.10 -0.06 -0.06 | 0.00 0.06 | 0.78 0.77", "Ga2 | 2.81 -1.34 1.40 | -0.01 0.08 0.04 | 0.00 0.02 | 0.75 0.76", "Ga3 | 2.82 1.40 -1.35 | -0.01 0.05 0.08 | 0.00 0.02 | 0.75 0.76"]}, "curves_in_HSE06": {"columns": "x | Q in u½Å | the cell's energy in eV above its own minimum, of Mg_Ga–v_Ga(-2) | of Mg_Ga–v_Ga(-3). Brackets mark a point that the curve leaves out, as one charge's electrons are changing their state there or before it, and a dash one that wasn't obtained.", "points": ["-1.43 | -7.10 | 2.691 | –", "-1.18 | -5.83 | 1.475 | (2.593)", "-0.88 | -4.35 | 0.651 | 1.666", "-0.63 | -3.10 | 0.274 | 1.149", "0.00 | 0.00 | 0.000 | 0.391", "0.25 | 1.24 | 0.024 | 0.214", "0.50 | 2.48 | 0.083 | 0.093", "0.75 | 3.71 | 0.162 | 0.023", "1.00 | 4.95 | 0.257 | 0.000", "1.62 | 8.02 | 0.567 | 0.132", "2.33 | 11.51 | (1.155) | 0.630", "2.91 | 14.42 | – | 1.478", "3.41 | 16.91 | – | 2.643"]}, "repeats": {"HSE06_in_64_sites_at_one_k_point": {"level_above_valence_band_eV": 0.88, "distance_u½Å": 5.17, "relaxation_energies_eV": [0.22, 0.44], "barriers_eV": {"electron": 0.0, "hole": "0.8 to 1.5, by where the extension begins"}, "sum_of_that_cell's_own_two_relaxation_energies_at_those_structures_eV": {"HSE06 in our DFT code": 0.613, "HSE06 in VASP 6.6.1, at 600 eV": 0.606, "the RPA on HSE06's orbitals, in our DFT code, for which one k-point is rough, above all in a narrow gap": "no result"}}, "HSE06_in_440_sites_at_one_k_point": {"level_above_valence_band_eV": 0.86, "distance_u½Å": 5.19, "relaxation_energies_eV": [0.31, 0.41], "barriers_eV": {"electron": 0.0, "hole": "0.4 to 1.4, by where the extension begins"}, "cross_sections_at_300_K_cm²": {"electron": 1.7e-17}}}, "host_crystal": {"primitive_cell_Å": ["2.8340 -2.8341 0.0000", "-2.8340 0.0000 -2.8340", "2.8340 2.8341 0.0000"], "supercell_matrix": [[3, 6, 3], [3, 0, 3], [3, 0, -3]], "nearest_image_Å": 17, "means_over_directions_in_r²SCAN": {"optical_permittivity": 11.67, "static_permittivity": 13.6, "mean_longitudinal_optical_phonon_meV": 36}, "masses_of_one_band_and_valley_in_HSE06": {"electron": {"density_of_states": 0.061, "harmonic_mean": 0.061}, "hole": {"density_of_states": 0.58, "harmonic_mean": 0.13}}}, "notes_on_the_results": {"notes_with_values_in_HSE06_unless_they_name_another_method": ["At the other charge's structure Mg_Ga–v_Ga(-2) has a lower electronic state than the one whose values are given: by 0.17 eV in HISS (net spin 0 μB).", "In the search for starts this pair at -3 lay above its separated parts at every Fermi level, so there it isn't bound, and would last only while they can't move.", "In HSE06, DD-r²SCAN and HISS the level stops moving along the line before it reaches the valence band. An excited state, which an extended curve may follow, or other motions could still take it there, so this doesn't show that holes are captured slowly.", "In HISS an atom ended over 0.25 Å from its start, so the values are for another structure than HSE06's.", "In HISS an atom moves by over 0.6 Å, so one straight vibration describes the change only roughly.", "In this host bonds that should be equal can come out slightly unequal. "]}, "run_times": ["HSE06 relaxation and search for lower electronic states in our DFT code, 3 runs (215 atoms): 31 to 34 s each on one H100.", "HSE06 in our DFT code: both charges' relaxations, the points of both curves, and the searches for lower electronic states, 3 runs (63 to 439 atoms): 74 to 1,129 s each on one H100.", "HSE06 relaxation of the perfect supercell, and band edges in the primitive cell, in our DFT code (216 atoms): 13 s on one H200.", "HSE06 electron–phonon couplings with the band edges in our DFT code, 2 runs (215 to 439 atoms): 216 to 915 s each on one H100.", "DD-r²SCAN in our DFT code: both charges' relaxations, the points of both curves, and the searches for lower electronic states (215 atoms): 382 s on one H100.", "DD-r²SCAN relaxation of the perfect supercell, and band edges in the primitive cell, in our DFT code (216 atoms): 17 s on one H100.", "HISS in our DFT code: both charges' relaxations, the points of both curves, and the searches for lower electronic states (215 atoms): 601 s on one H100.", "HISS relaxation of the perfect supercell, and band edges in the primitive cell, in our DFT code (216 atoms): 24 s on one H100.", "r²SCAN in our DFT code: both charges' relaxations, the points of both curves, and the searches for lower electronic states (215 atoms): 2,795 s on 32 vCPUs (Intel Xeon Platinum 8488C).", "r²SCAN relaxation of the perfect supercell, and band edges in the primitive cell, in our DFT code (216 atoms): 34 s on 32 vCPUs (AMD EPYC).", "HSE06 relaxation of the perfect supercell, and band edges in the primitive cell, in our DFT code, 2 runs (64 to 440 atoms): 10 to 25 s each on one H100."]}